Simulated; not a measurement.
{"formula": "Rb2AgVS4", "space_group": "Fddd", "property": "large polarons", "method": {"name": "r²SCAN+rVV10, by Fröhlich's model and Feynman's solution of it, from the band masses, the Born charges and the vibrations at Γ, with the response to a field in r²SCAN", "program": "dft", "known_error": "In our tests on six simple semiconductors and halides, the electrons' coupling lay within 20% of the value that follows from measurements in five (listed by Devreese, arXiv:cond-mat/0004497) and was half of it in CuCl (whose measured phonon we took from memory), and holes, edges of d or f bands and compounds of Pb, Bi or Po weren't tested."}, "notes": ["Masses are in electron masses, at the polar phonons' energy from each band edge, and α is the Fröhlich coupling. The model leaves out short-range forces, which can trap a carrier whatever its α.", "Here k is in the reciprocal vectors of the cell that is given.", "The remaining notes are on the crystal's structure and ground state.", "r²SCAN+rVV10 puts Cu's and Ag's filled d levels too high, so such a compound's gap is typically 0.6 to 1.1 eV too narrow, and can close."], "caution": "Some of these results are doubtful; see the notes after them.", "values": {"electron_frohlich_coupling": 5.85, "electron_polaron_binding_meV": null, "electron_polaron_mass_m_e": null, "hole_frohlich_coupling": 3.05, "hole_polaron_binding_meV": 60, "hole_polaron_mass_m_e": 2.7, "mean_longitudinal_polar_phonon_meV": 19}, "structure": {"origin_choice": 2, "cell": {"a": 5.784, "b": 13.261, "c": 22.892}, "sites": [["Rb", "16g", 0.125, 0.125, 0.4439], ["Ag", "8a", 0.125, 0.125, 0.125], ["V", "8b", 0.125, 0.125, 0.625], ["S", "32h", 0.0796, 0.2773, 0.9309]], "relaxed_in": "r²SCAN+rVV10", "starting_structure": "a measured one from the Crystallography Open Database"}, "ground_state": {"method": "r²SCAN+rVV10", "program": "dft", "energy_above_hull_meV_per_atom": 0, "magnetic_order": "none"}, "notes_on_the_results": {"notes": ["ε∞ is 4.29 and ε₀ is 6.82, and 1/ε∞ − 1/ε₀, as a mean over directions, is 0.0873. The longitudinal polar modes that screen most lie between 7 and 59 meV. One mean stands for them only roughly.", "Electrons, at Γ: the conductivity mass is 5.1, and α uses ⟨√m⟩² = 5.5. Summed over the polar modes, α is 5.85, and with a mean phonon of 19 meV the length √(ħ/2mω) is 6.1 Å. The polaron is bound by 123 meV, and its mass is 45. The polaron's binding and mass count as no value, since so strongly coupled a carrier may well trap itself and hop, which a large polaron's model doesn't describe.", "Holes, at a point near k = (0.49, 0, 0.01): the conductivity mass is 1.3, and α uses ⟨√m⟩² = 1.5. Summed over the polar modes, α is 3.05, and with a mean phonon of 19 meV the length √(ħ/2mω) is 11.7 Å. The polaron is bound by 60.2 meV, and its mass is 2.7. By direction and band, the masses run from about 0.75 to 3.3 or more, so one mass stands for them only roughly.", "The lowest vibration at Γ, at 7 cm⁻¹, is too near zero to tell whether the crystal would distort."]}, "run_times": {"this_property": ["r²SCAN+rVV10 finite-difference Γ-point phonons with their ground state (16 atoms, 40 k-points): 1.9 min on 16 vCPUs (Intel Xeon).", "r²SCAN DFPT permittivity and Born charges with their ground state (16 atoms, 40 k-points, further k-points of its own for the field's response): 15 s on 16 vCPUs (AMD EPYC).", "r²SCAN+rVV10 single point with band energies, 2 runs (16 atoms, 20 k-points): 11 s (bands at 197 k-points) and 16 s (bands at 56 k-points) on 16 vCPUs.", "Together these used 41 vCPU-minutes."]}}